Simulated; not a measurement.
{"title": "A matched pair for the selective deposition of Mo: MoO₂Cl₂, with butanal as the inhibitor, on TiN(100) and on HfO₂", "precursor": "MoO₂Cl₂ [dichlorodioxomolybdenum]", "inhibitor": "butanal", "co-reactant": "H₂ [hydrogen]", "series": ["Selective deposition: MoO₂Cl₂ [dichlorodioxomolybdenum], after butanal, on two surfaces. The first is each member in turn, and the second is amorphous HfO₂ with 6.7 OH per nm²", "Selective deposition: MoO₂Cl₂ [dichlorodioxomolybdenum], after each inhibitor, on two surfaces. The first is bare TiN(100), and the second is amorphous HfO₂ with 6.7 OH per nm²"], "method": "Plane-wave PAW DFT, on periodic slabs. Learned potentials quenched any glass and proposed the poses and paths, and r²SCAN+rVV10 refined the lowest, so it gives the structures, bond lengths and charges. The other functionals' energies are single points on those structures, with hybrids only where the slab has a gap. A lower pose or path may exist, and only a few sorts of first reaction were searched. On a layer those were up to three sorts at what is left of the surface, and one attack on the inhibitor.", "known_errors": "Such calculations failed our test of whether they predict a measured selectivity. A kinetic rule, which we fixed beforehand, turned their energies into a call of growth on one surface, on the other, or with no selectivity. It was right for 22 of 50 published cases (44%), where always saying “no selectivity” is right for 25. Of the 25 selective cases it got 6 and had 3 backwards, and it called 9 of the other 25 selective. Where all the functionals agreed it was right for 19 of 38. On 24 further cases it got 11, as does that same guess. This tests the slabs, the energies and that rule together, and says nothing of any one energy's accuracy. The simpler comparisons of rates that are given here weren't tested themselves, and neither they nor the methods' agreement should be read as a forecast of whether or where a film grows. Each surface is one small, ideal patch, which is taken to stay as it is. A rate is that of the most reactive site that was found, however scarce, so a face with few such sites can seem as reactive as one with many. Steps, grain boundaries, dirt, later reactions, the precursor's decomposition in the gas and the growth of nuclei are left out, so a ratio of first steps' rates isn't a film's selectivity. This method's transition states missed our check against measurements: r²SCAN+rVV10 put 18 of 19, mostly of small molecules on silicon and metals, lower against the gas than experiments do, and was off by 0.38 eV on average (76% of their mean size, or 3.7 decades in a rate at 250 °C), and rev-vdW-DF2 by 0.30 eV (59%). A second check judged r²SCAN+rVV10's mean errors by pass marks that we fixed beforehand. Its measurements are mostly of small molecules, and its desorptions mostly of weakly bound ones, near 200 K. The 55 free-energy barriers to desorption from metals were 22% off, mostly too high, which passes, but is no better than guessing one value for all (rev-vdW-DF2 was 30% off, mostly too low, and misses). Without Au and Ag r²SCAN+rVV10's error is 32%, which would miss. The 31 on bare oxides and graphite were 18% off, which passes (rev-vdW-DF2 was 29% off, and misses). The 20 prefactors of desorption were 1.5 decades off, mostly too high, which only just passes, but is no better than guessing one value for all. The 16 free-energy barriers to a first reaction on metals were 26% off, mostly too low, which misses (rev-vdW-DF2 was 26% off, mostly too low, and misses). The 14 free-energy barriers to a layer's decomposition on metals were 51% off, mostly too high, which misses, and is no better than guessing one value for all (rev-vdW-DF2 was 50% off, and misses). The worst was four times too high, in a perfect layer that left its fragments no free site, and 3 more layers gave no value. The 10 chances that a precursor reacts at a collision were 4.2 decades off, too high in 8, which misses, and is no better than guessing one value for all (rev-vdW-DF2 was 4.0 decades off, too high in 8, and misses). About half of those references are our estimates from the dose that saturates a face, whereas the calculation is for its best site. The 12 chances that H₂ or CH₄ reacts at a collision with a metal were 1.6 decades off, too high in 12, which passes (rev-vdW-DF2 was 1.0 decades off, too high in 10, and passes). The 43 full layers' densities were 27% off, which misses. On metals the outcome was right for 42 of 43 molecules that react on heating, and 18 of 27 that leave whole, which misses. Another 5 of its slowest cases hadn't ended. No rate was checked for a precursor of Mo, Ru or Hf, on a native oxide, or for any precursor on a layer. ", "definitions": "Energies are electronic ones, in eV, with no zero-point term. A binding energy, a top and a reaction energy count from the surface and the molecule apart, and are negative where they lie lower. A reaction's top is its highest saddle, or what stands in for one, and its products may lie higher still. Its barrier is that top above the whole molecule's bound state, as it's given. No barrier was searched between that state and the gas or a path's start, so the desorption barrier is taken as the binding's size. A reaction's values are those of the site where its path was followed, and its product may lie lower at another. A table of the fastest reaction's rates takes each method's own fastest at each temperature. But on a layer each reaction's way in from the gas was followed too, and gives the top where it's the harder step. A layer's loss counts from the intact layer, with any co-reactant apart. It's that of one of the better-held molecules, so a weaker one may go sooner, and the last ones later. A method that has no value for it is given r²SCAN+rVV10's in the fates. Those and the uptakes are a freshly dosed layer's, before any co-reactant. A star marks what is bound to the surface, and ·H a molecule or ligand that has taken up a hydrogen.", "rates": {"about": "Rates are by transition-state theory, from each named method's energies on r²SCAN+rVV10's structures, with a value for each temperature. The spread is the range of the methods' logarithms. rev-vdW-DF2 and optB88-vdW are close kin, so their agreement shows little. Gases are ideal, with their translation, rigid rotation, symmetry number and spin. Calculated vibrations are r²SCAN+rVV10's harmonic ones, of the whole molecule and of the surface's light atoms that it engages. A small imaginary one counts as real, and any under 50 cm⁻¹ is raised to that. Vibrations from the clean face are r²SCAN+rVV10's harmonic ones for the same sort of state without the inhibitor, so they leave out any entropy that crowding takes. Estimated vibrations come from a rule of ours, which turns a gas's rigid motions into soft vibrations and is fitted to calculated ones, so their prefactors are only typical ones. On 919 calculated states, most of them outside that fit, it misses the free energy's thermal part by 12% on average (about 13-fold in a rate at 280 °C), and by far more with bulky ligands, so it's shifted to match a like calculated state where there is one. Every site is taken to cover 0.2 nm², to match the calculated one, to ignore its neighbours and to trap each molecule that strikes it while it's empty. Desorption follows from that by detailed balance. “At once” marks a constant over kT/h, about 10¹³ s⁻¹, where this theory fails and no spread is given. A reaction's rate is how fast an unreacted site is converted for good, if that were its only reaction. A product can fall back until its by-product leaves, or until a further step uses it up, which is assumed to take a second. Only the time that a site spends unreacted is counted, so a rate can exceed that step's. A layer's group that leaves as a molecule counts as lost only once it's in the gas. An H atom that splits off an arriving molecule on a metal is assumed not to return. The rate includes the wait for a molecule, so it can't exceed the collisions, and methods that all reach that limit may still differ on the barrier. Tunnelling, other conformers and a weakly bound molecule's free gliding are left out, so the spread isn't the whole error. These are single steps on an ideal face, and not rates of growth.", "celsius": [250, 400, 550], "pressures_Pa": {"precursor": 10, "inhibitor": 100, "co-reactant": 100}}, "surfaces": {"TiN(100)": {"is": "bare TiN(100)", "work_function_eV": {"r²SCAN+rVV10": 2.79}}, "HfO₂": {"is": "amorphous HfO₂ with 6.7 OH per nm²", "note": "This is one patch of 1.2 nm² of one glass, whose sites differ from each other and from other patches'.", "slab's_band_edges_from_the_vacuum_eV": {"r²SCAN+rVV10": {"highest_filled": -5.69, "lowest_empty": -1.4}, "HSE06-D3(BJ)": {"highest_filled": -6.39, "lowest_empty": -1.07}}}}, "precursor_on_the_clean_surfaces": {"TiN(100)": {"cell": "1.16 nm², 104 atoms before the gas, 3×3 k-points and 540 eV", "whole_molecule": {"held_by": "2 bonds between its O and the face's Ti, 1 bond between its Mo and the face's N and 2 bonds between its Cl and the face's Ti", "shortest_distances_Å": {"its O to the face's Ti": 1.91, "its Mo to the face's N": 2.03, "its Cl to the face's Ti": 2.45}, "its_most_stretched_bond": "Mo–Cl, by 13%", "bader_charge_of_the_bound_molecule_e": -1.6, "binding_energy_eV": {"r²SCAN+rVV10": -4.87, "rev-vdW-DF2": -4.16, "optB88-vdW": -4.36, "spread": "0.71 eV (15%)"}, "vibrations": "calculated", "desorption": {"log10_prefactor_per_second_at_400_C": 18.5, "log10_rate_constant_per_second": {"r²SCAN+rVV10": [-27.1, -16.9, -10.5], "rev-vdW-DF2": [-20.3, -11.6, -6.1], "optB88-vdW": [-22.2, -13.1, -7.4], "spread": [5.3, 4.4]}}}, "fastest_reaction_by_r²SCAN+rVV10_at_400_C": {"equation": "MoO₂Cl₂ → MoO₂Cl* + Cl*", "doubts": ["Some of these results are doubtful; see the notes after them."], "sort": "scission of its Mo–Cl bond", "lengths_at_its_top_Å": {"Mo–Cl, parting": 4.0}, "bader_charge_of_the_gas's_atoms_at_its_end_e": -1.69, "reaction_energy_eV": {"r²SCAN+rVV10": -4.26, "rev-vdW-DF2": -3.53, "optB88-vdW": -3.77, "spread": "0.73 eV (17%)"}, "vibrations": "calculated", "log10_prefactor_per_second_at_400_C": 12.6, "notes_on_the_results": {"doubts": ["By r²SCAN+rVV10 at 400 °C its product mostly falls back, so its rate rests on the assumed further step, and would be higher if that is quicker."]}}}, "HfO₂": {"cell": "1.19 nm², 105 atoms before the gas, 1×1 k-points and 540 eV", "doubts": ["Some of these results are doubtful; see the notes after them."], "whole_molecule": {"held_by": "2 bonds between its Mo and the face's O, 1 bond between its O and the face's Hf, 1 hydrogen bond between its Cl and the face's H and 1 hydrogen bond between its O and the face's H", "shortest_distances_Å": {"its Mo to the face's O": 2.07, "its O to the face's Hf": 2.21, "its Cl to the face's H": 2.14}, "its_most_stretched_bond": "Mo–Cl, by 9%", "bader_charge_of_the_bound_molecule_e": -0.22, "binding_energy_eV": {"r²SCAN+rVV10": -1.92, "rev-vdW-DF2": -1.5, "optB88-vdW": -1.7, "HSE06-D3(BJ)": -1.88, "ωB97M-V": -1.86, "spread": "0.42 eV (22%)"}, "vibrations": "calculated", "desorption": {"log10_prefactor_per_second_at_400_C": 18.1, "log10_rate_constant_per_second": {"r²SCAN+rVV10": [0.8, 4.7, 7.1], "rev-vdW-DF2": [4.8, 7.8, 9.7], "optB88-vdW": [3.0, 6.4, 8.5], "HSE06-D3(BJ)": [1.3, 5.0, 7.4], "ωB97M-V": [1.4, 5.1, 7.5], "spread": [4.0, 3.1, 2.6]}}}, "fastest_reaction_by_r²SCAN+rVV10_at_400_C": {"equation": "O–H* + MoO₂Cl₂ → O–MoO₂Cl* + HCl", "doubts": ["Some of these results are doubtful; see the notes after them."], "sort": "exchange of its Cl with the face's O–H", "lengths_at_its_top_Å": {"O–H, parting": 1.37, "H–Cl, forming": 1.44, "Mo–O, forming": 1.89}, "reaction_energy_with_the_by_product_in_the_gas_eV": {"r²SCAN+rVV10": -1.02, "rev-vdW-DF2": -0.77, "optB88-vdW": -0.89, "HSE06-D3(BJ)": -1.1, "ωB97M-V": -1.01, "spread": "0.33 eV (32%)"}, "the_same_with_the_product_settled_to_a_lower_form_which_the_rates_do_not_use_eV": {"r²SCAN+rVV10": -1.22, "rev-vdW-DF2": -0.93, "optB88-vdW": -1.05, "HSE06-D3(BJ)": -1.31, "ωB97M-V": -1.21, "spread": "0.38 eV (31%)"}, "desorption_barrier_of_the_by_product_eV": {"r²SCAN+rVV10": 0.36, "rev-vdW-DF2": 0.33, "optB88-vdW": 0.36, "HSE06-D3(BJ)": 0.38, "ωB97M-V": 0.28, "spread": "0.10 eV (28%)"}, "vibrations": "calculated", "log10_prefactor_per_second_at_400_C": 12.4, "notes_on_the_results": {"doubts": ["An approximate top stands in for its transition state, so its rate is rough.", "Its top is a saddle that a separate search of ours found, and wasn't converged again here."]}}, "other_reactions": [{"equation": "MoO₂Cl₂ → MoO₂Cl* + Cl*", "doubts": ["Some of these results are doubtful; see the notes after them."], "r²SCAN+rVV10": {"reaction_energy_eV": -1.87}, "notes_on_the_results": {"doubts": ["At 400 °C its product mostly falls back.", "One of its bonds parts where no saddle was located, so its saddle is that of another stage.", "Its saddle is very loose, or another motion's."]}}, {"equation": "O–H* + MoO₂Cl₂ → O–MoOCl₂(OH)*", "doubts": ["Some of these results are doubtful; see the notes after them."], "r²SCAN+rVV10": {"reaction_energy_eV": -1.96}, "notes_on_the_results": {"doubts": ["At 400 °C its product mostly falls back.", "Its reaction energy is that of a lower form of the product, to which no way was calculated."]}}], "notes_on_the_results": {"doubts": ["D3's coefficients for Mo switch near these structures, by a step of about 0.09 eV for each such atom, so HSE06-D3(BJ)'s values are less sure."]}}}, "inhibitor_on_the_clean_surfaces": {"TiN(100)": {"cell": "1.16 nm², 104 atoms before the gas, 3×3 k-points and 540 eV", "whole_molecule": {"held_by": "1 bond between its O and the face's Ti and 1 bond between its C and the face's Ti", "shortest_distances_Å": {"its O to the face's Ti": 1.83, "its C to the face's Ti": 2.26}, "its_most_stretched_bond": "C–O, by 19%", "bader_charge_of_the_bound_molecule_e": -1.01, "binding_energy_eV": {"r²SCAN+rVV10": -1.59, "rev-vdW-DF2": -1.19, "optB88-vdW": -1.39, "spread": "0.40 eV (25%)"}, "vibrations": "calculated", "desorption": {"log10_prefactor_per_second_at_400_C": 18.3, "log10_rate_constant_per_second": {"r²SCAN+rVV10": [3.9, 7.1, 9.2], "rev-vdW-DF2": [7.7, 10.1, 11.6], "optB88-vdW": [5.8, 8.6, 10.4], "spread": [3.8, 3.0, 2.4]}}}, "fastest_reaction_by_r²SCAN+rVV10_at_400_C": {"equation": "butanal → C₄H₇O* + H*, by C–H scission, on the face's metal atoms", "doubts": ["Some of these results are doubtful; see the notes after them."], "sort": "scission of one of its C–H bonds on the face's metal atoms", "lengths_at_its_top_Å": {"C–H, parting": 1.64}, "bader_charge_of_the_gas's_atoms_at_its_end_e": -1.18, "reaction_energy_eV": {"r²SCAN+rVV10": -1.45, "rev-vdW-DF2": -1.03, "optB88-vdW": -1.26, "spread": "0.42 eV (29%)"}, "vibrations": "calculated", "log10_prefactor_per_second_at_400_C": 13.6, "notes_on_the_results": {"doubts": ["By r²SCAN+rVV10 at 400 °C its H could return within a second, so its rate holds only if that H is carried off."]}}, "other_reactions": [{"equation": "butanal → C₄H₈O*, with new covalent bonds", "r²SCAN+rVV10": {"reaction_energy_eV": -1.2}, "notes_on_the_results": {"doubts": ["At 400 °C its product mostly falls back."]}}, {"equation": "butanal → C₄H₇O* + H*, by C–H scission, with the H going to the face's N", "r²SCAN+rVV10": {"reaction_energy_eV": -0.81}, "notes_on_the_results": {"doubts": ["At 400 °C its product mostly falls back."]}}]}, "HfO₂": {"cell": "1.19 nm², 105 atoms before the gas, 1×1 k-points and 540 eV", "whole_molecule": {"held_by": "1 bond between its O and the face's Hf", "shortest_distances_Å": {"its O to the face's Hf": 2.38}, "bader_charge_of_the_bound_molecule_e": 0.0, "binding_energy_eV": {"r²SCAN+rVV10": -1.22, "rev-vdW-DF2": -1.01, "optB88-vdW": -1.24, "HSE06-D3(BJ)": -1.23, "ωB97M-V": -1.28, "spread": "0.27 eV (22%)"}, "vibrations": "calculated", "desorption": {"log10_prefactor_per_second_at_400_C": 17.5, "log10_rate_constant_per_second": {"r²SCAN+rVV10": [7.1, 9.4, 10.9], "rev-vdW-DF2": [9.1, 11.0, 12.2], "optB88-vdW": [7.0, 9.3, 10.8], "HSE06-D3(BJ)": [7.0, 9.4, 10.9], "ωB97M-V": [6.5, 9.0, 10.5], "spread": [2.6, 2.0, 1.7]}}}, "fastest_reaction_by_r²SCAN+rVV10_at_400_C": {"equation": "butanal → C₄H₇O* + H*, as an enolate", "doubts": ["Some of these results are doubtful; see the notes after them."], "sort": "loss of a proton from the carbon next to its C=O", "lengths_at_its_top_Å": {"C–H, parting": 1.37, "H–O, forming": 1.28, "O–Hf, forming": 2.19}, "bader_charge_of_the_gas's_atoms_at_its_end_e": -0.1, "reaction_energy_eV": {"r²SCAN+rVV10": -0.99, "rev-vdW-DF2": -0.76, "optB88-vdW": -0.91, "HSE06-D3(BJ)": -1.02, "ωB97M-V": -0.86, "spread": "0.26 eV (26%)"}, "vibrations": "calculated", "log10_prefactor_per_second_at_400_C": 12.6, "notes_on_the_results": {"doubts": ["By r²SCAN+rVV10 at 400 °C its product mostly falls back, so its rate rests on the assumed further step, and would be higher if that is quicker.", "Its reaction energy is that of a lower form of the product, to which no way was calculated."]}}, "other_reactions": [{"equation": "butanal → butanal*, bound by its C and its O", "r²SCAN+rVV10": {"reaction_energy_eV": -0.92}, "notes_on_the_results": {"doubts": ["At 400 °C its product mostly falls back."]}}, {"equation": "O–H* + butanal → O–(butanal·H)*", "r²SCAN+rVV10": {"reaction_energy_eV": -0.75}, "notes_on_the_results": {"doubts": ["At 400 °C its product mostly falls back.", "A neighbouring proton served, and at the path's end its group hasn't got the reacting group's own in return."]}}]}}, "inhibitor_layers": {"TiN(100)": {"form": "a layer of C₄H₇O from butanal, held by O–Ti bonds (butanal → C₄H₇O* + ½ H₂)", "molecules_in_the_cell": 10, "molecules_per_nm2": 5.6, "height_Å": 6.5, "bonds_to_the_face": {"O–Ti": {"for_each_molecule": 1.0, "mean_Å": 1.87}, "C–Ti": {"for_each_molecule": 0.2, "mean_Å": 2.59}}, "share_of_the_face_hidden_from_above": 0.99, "widest_opening_from_above_Å": 0.6, "widest_opening_with_one_missing_Å": 0.5, "energy_of_adding_the_first_eV": {"r²SCAN+rVV10": -1.5, "rev-vdW-DF2": -1.24, "optB88-vdW": -1.39, "spread": "0.26 eV (17%)"}, "loss_by_H₂": {"equation": "C₄H₇O* + H₂ → butanal + H*", "doubts": ["Some of these results are doubtful; see the notes after them."], "reaction_energy_with_the_by_product_in_the_gas_eV": {"r²SCAN+rVV10": 1.76, "rev-vdW-DF2": 1.54, "optB88-vdW": 1.75, "spread": "0.22 eV (12%)"}, "vibrations": "calculated", "log10_rate_per_molecule_per_second": {"r²SCAN+rVV10": [-7.4, -3.7, -1.5], "rev-vdW-DF2": [-5.3, -2.4, -1.1], "optB88-vdW": [-7.3, -3.6, -1.5], "spread": [2.1, 1.3, 0.4]}, "notes_on_the_results": {"doubts": ["The layer is crowded, in that its weakest molecule gains 0.4 eV less than a lone one in r²SCAN+rVV10. Any one molecule's loss can relieve that, so a fast loss may only thin the layer."]}}}, "HfO₂": {"no_layer": "No layer was built, since by r²SCAN+rVV10 the whole molecule leaves within a second even at 100 °C, and no reaction that was found would leave a lasting product within an hour at 1 kPa and up to 400 °C."}}, "precursor_on_a_full_layer": {"TiN(100)": {"cell": "1.78 nm², with 280 atoms in the slab and its layer, 2×2 k-points and a cutoff of 540 eV", "doubts": ["Some of these results are doubtful; see the notes after them."], "whole_molecule": {"held_by": "no bond or hydrogen bond, going by distances", "shortest_distances_Å": {"its Mo to an inhibitor's H": 3.27}, "height_of_its_Mo_above_the_undisturbed_layer's_highest_heavy_atom_Å": 0.5, "bader_charge_of_the_bound_molecule_e": -0.32, "binding_energy_eV": {"r²SCAN+rVV10": -0.6, "rev-vdW-DF2": -0.52, "optB88-vdW": -0.76, "spread": "0.24 eV (40%)"}, "vibrations": "estimated", "desorption": {"log10_prefactor_per_second_at_400_C": 16.4, "log10_rate_constant_per_second": {"r²SCAN+rVV10": [12.1, 13.1, "at once"], "rev-vdW-DF2": [12.8, "at once", "at once"], "optB88-vdW": [10.5, 11.9, 12.7], "spread": [2.3, null, null]}}}, "notes_on_the_results": {"doubts": ["The whole precursor also has a lower state between the inhibitors. In r²SCAN+rVV10 it lies at -1.26 eV from the gas, and a held structure on that way in at +0.22. The rates don't wait in it, and so may be too high where it's cool."]}}}, "precursor_on_a_layer_with_one_molecule_missing": {"TiN(100)": {"cell": "1.78 nm², with 268 atoms in the slab and its layer, 2×2 k-points and a cutoff of 540 eV", "whole_molecule": {"held_by": "bonding of its O to the face's Ti, bonding of its Mo to an inhibitor's O and bonding of its Cl to the face's Ti", "shortest_distances_Å": {"its Cl to the face's Ti": 2.7, "its Mo to an inhibitor's O": 2.16, "its O to the face's Ti": 1.86}, "height_of_its_Mo_above_the_undisturbed_layer's_highest_heavy_atom_Å": -3.4, "bader_charge_of_the_bound_molecule_e": -0.67, "binding_energy_eV": {"r²SCAN+rVV10": -2.19, "rev-vdW-DF2": -1.49, "optB88-vdW": -1.86, "spread": "0.70 eV (32%)"}, "vibrations": "estimated", "desorption": {"log10_prefactor_per_second_at_400_C": 19.1, "log10_rate_constant_per_second": {"r²SCAN+rVV10": [-1.3, 3.3, 6.2], "rev-vdW-DF2": [5.4, 8.5, 10.4], "optB88-vdW": [1.9, 5.7, 8.2], "spread": [6.7, 5.2, 4.2]}}}, "reactions": "The products of scission of its Mo–Cl bond didn't keep their bonds as DFT relaxed them. The products of an attack at the O that anchors the inhibitor, with a ligand going to the face's Ti were only the bound precursor, with a bridging ligand."}}, "comparison": {"about": "These are calculated steps on ideal slabs, and no forecast of whether or where a film grows, even where the methods agree. A rule that we built on such steps called 22 of 50 published cases of selective deposition rightly (44%), where always saying “no selectivity” gets 25. What follows comes from the same states as the rates above. The precursor's uptake is how often an empty site gains it for at least a second. Where the bound molecule stays that long, every collision is assumed to count, less any that a calculated saddle before that state turns back. Otherwise it's the collisions times the chance of its likeliest reaction that leaves its central atom there. It has a range where a product can fall back or carry that atom off, or where the whole molecule, if it ignored its neighbours, would fill most sites but leaves within a second, as the further step that uses that state up takes a second or no time. Where r²SCAN+rVV10 has a by-product leave within that second, its calculated exit is the further step, and gives no range. By our own criterion the inhibitor stays where a lone molecule takes the layer's form within 100 s at 100 Pa, and then can't return to the gas within a second. A form that loses an H to a metal, or an acidic one to a bare metallic nitride's N or a metal's adsorbed O (whose hop to the metal is assumed), stays instead unless it's over 0.2 eV uphill in free energy, with that H adsorbed or gone as H₂ at 0.1 Pa, and always where we lack the H's energy. The layer is then taken to be complete, unless heat removes one of its molecules, or takes one over the top of a scission on a metal (other than a β hydrogen's), within a second, which may only thin it, and the precursor then has no rate. Nor has it where a form that wouldn't last crosses such a top, or loses one of two fragments other than H, sooner than it returns to the gas. Otherwise, where no form stays the surface is taken to be clean, though a few molecules may still break there, and where only another form does, whose layer wasn't calculated, the precursor has no rate. A layer is full by our own cut-off on what a further molecule gains, and a missing molecule's site is as it was before the inhibitor came. Further bonds, cross-links and reactions of a molecule's leftover ligands are left out, and only a few sorts of loss were searched. A form that has given off a by-product is assumed not to return, though on a hydroxylated oxide it might, by taking a neighbouring OH's proton.", "the_inhibitor's_fate": {"TiN(100)": {"note": "These leave out its decomposition, which has no calculated rate.", "r²SCAN+rVV10": ["stays unless it decomposes", "stays unless it decomposes", "stays unless it decomposes"], "rev-vdW-DF2": ["stays unless it decomposes", "stays unless it decomposes", "stays but may not fill its layer"], "optB88-vdW": ["stays unless it decomposes", "stays unless it decomposes", "stays unless it decomposes"]}, "HfO₂": {"r²SCAN+rVV10": ["doesn't stay", "doesn't stay", "doesn't stay"], "rev-vdW-DF2": ["doesn't stay", "doesn't stay", "doesn't stay"], "optB88-vdW": ["doesn't stay", "doesn't stay", "doesn't stay"], "HSE06-D3(BJ)": ["doesn't stay", "doesn't stay", "doesn't stay"], "ωB97M-V": ["doesn't stay", "doesn't stay", "doesn't stay"]}}, "log10_of_the_precursor's_uptake_on_TiN(100)_over_that_on_HfO₂": {"without the inhibitor": {"r²SCAN+rVV10": [0.0, 0.0, 0.0], "rev-vdW-DF2": [0.0, 0.0, 0.1], "optB88-vdW": [0.0, 0.0, 0.0], "spread": [0.0, 0.0, 0.1]}}, "at_400_C": {"the inhibitor": "By r²SCAN+rVV10, on TiN(100) the inhibitor stays unless it decomposes, and on HfO₂ it doesn't stay. On TiN(100) the layer's form lasts only if the H that it loses is carried off. On TiN(100) no rate is given for the layer's loss by heat. On HfO₂ the inhibitor might stay by a reaction that was only partly calculated.", "without the inhibitor": "By r²SCAN+rVV10, on TiN(100) the precursor binds by 4.9 eV and stays, and is assumed to be taken up at every collision, which is an upper limit, as any barrier on its way in is left out. On HfO₂ the precursor is taken up by reacting (O–H* + MoO₂Cl₂ → O–MoO₂Cl* + HCl), at very roughly 10^4 s⁻¹. On HfO₂ the top is approximate, so the rate is rough. Its calculated uptake is within tenfold on the two by all 3 methods. It's over 1 s⁻¹ on both by all 3 methods."}}}